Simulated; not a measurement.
{"material": "A free film of monoclinic (P2₁/c) Hf0.5Zr0.5O2 with (111) faces, 3 layers of cations thick, at its crystal's own lattice, with 4 × (H2O taken up) on each face of the cell", "series": ["A free film of monoclinic (P2₁/c) Hf0.5Zr0.5O2 with (111) faces, 3 layers of cations thick, at its crystal's own lattice, with both faces ended alike. What changes is the ending.", "A free film of monoclinic (P2₁/c) Hf0.5Zr0.5O2 with (111) faces, at its crystal's own lattice, with 4 × (H2O taken up) on each face of the cell. What changes is the thickness.", "A free film of a compound in the phase monoclinic (P2₁/c) with (111) faces, 3 layers of cations thick, at its crystal's own lattice, with 4 × (H2O taken up) on each face of the cell. What changes is the compound.", "A free film of Hf0.5Zr0.5O2 with faces that come from the fluorite cube's {111}, 3 layers of cations thick, at its crystal's own lattice, with 4 × (H2O taken up) on each face of the cell. What changes is the phase and its face."], "method": "Plane-wave PAW DFT in VASP 6.6.1, with static nuclei and a 600 eV cutoff, on a neutral periodic film of Zr6Hf6O32H16 with 14 Å of vacuum and a dipole correction. It was cut from the crystal's r²SCAN+rVV10 structure (indexed on a cell of 5.107, 5.209 and 5.268 Å at 90.0°, 99.2° and 90.0°), with a face of 7.295 × 7.409 Å at 115.0°. Hf and Zr fill alternate planes, which cross the film. Energies are on a 1×2 k-mesh that is shifted off Γ. Levels are on a 2×2 one with Γ, which can miss a band's edge, and so are HSE06's energies, as differences from r²SCAN+rVV10's. One-shot HSE06 is HSE06's energy and levels on r²SCAN+rVV10's orbitals, without self-consistency. There is no vibrational energy, substrate or electrode. The learned potential PET-MAD, with an electrostatic term of ours, relaxed 1459 arrangements of a face on 1 cut of the crystal, with the inside held, and then 48 whole films. It also relaxed 1 start made from the forms that like films take at another thickness or strain, in a smaller cell or in a like compound, or from its own with Hf and Zr exchanged. With steps from PET-MAD, r²SCAN+rVV10 relaxed 4 structures, and this is the lowest that keeps the phase. The others ended +0.05, +0.05 and +0.09 eV from it. No larger cell was searched, and no other phase unless this film or a like one fell into it. Every atom was free, with no symmetry. The other functionals' values are single points on that structure and on its crystal's. By our own marks, a film keeps its phase if at most a twentieth of its middle layers' bonds break, as few are new, and as vectors they lie within 0.42 Å of the crystal's on average. A bond that moves by over 1.2 Å counts as broken.", "known_errors": ["r²SCAN+rVV10's adsorption energies of water, with no vibrations, against 10 heats measured on oxides' powders: 39% off on average (our mark is 25%), and 10 are too large in size; the changes between them are 59% off (mark 50%), and 26 of 33 go the right way. This missed our marks.", "r²SCAN+rVV10's adsorption energies of water and ammonia, with no vibrations, against 6 from thermal desorption off single faces of TiO2 and MgO: 24% off on average (our mark is 25%), and 5 are too large in size; the changes between them are 40% off (mark 50%), and 6 of 6 go the right way. This met our marks.", "r²SCAN+rVV10's surface energies with water, against 7 measured on powders: 62% off on average (our mark is 25%), and 0 are too large in size; the changes between them are 92% off (mark 50%), and 13 of 17 go the right way. This missed our marks.", "The crystals' ionisation energies in HSE06, one-shot or self-consistent, against 9 from photoemission on oxides and GaN: 7% off on average (our mark is 10%), and 3 are too large in size; the changes between them are 71% off (mark 50%), and 24 of 27 go the right way. This missed our marks.", "A search with twice the effort, from another seed, found a lower form, by over 0.02 J/m², in 3 of 34 films with an ending or moved ions that keep their phase. The largest gain was 0.09 J/m², or 8% of their mean surface energy.", "The records give the forms so found, but a film with no such start may have missed as much.", "With hydrogen on the faces, the levels depend on which of several nearly tied arrangements is lowest. In 33 of our first 94 watered films with several forms, those within 0.1 eV of each other differed by over 0.5 eV in the vacuum's step, and by up to 1.9 eV, or 30% of an ionisation energy.", "In PBEsol, Quantum ESPRESSO's energies for each area differ from VASP's by 1.1% on average, in 82 of our bare films.", "On average over the 306 of our bare Hf0.5Zr0.5O2 films that had both, one-shot HSE06 differs from self-consistent HSE06 by 0.2% in the energy for each area, +0.05 eV (+0.6%) in the ionisation energy and +0.13 eV (+2.4%) in the gap."], "thickness_at_the_crystal's_density_nm": 0.85, "r²SCAN+rVV10_phase": "Of the 56 bonds that its middle has as cut, it has broken 0, and it has made 0 new. As vectors they lie 0.12 Å from the crystal's. The coordination there is 6.6. So it keeps its phase.", "energies": {"about": "The film's energy over that of its crystal and the gases, for the area of its two faces, so it's their mean. The cell takes up 8 H2O, as free molecules at 0 K.", "surface_energy_J_per_m2": {"r²SCAN+rVV10": -0.169, "r²SCAN": -0.198, "PBEsol": -0.239, "LDA": -0.527, "one-shot HSE06": -0.075, "HSE06": -0.081}, "the_compound's_usual_phase": "monoclinic (P2₁/c)", "the_film's_energy_over_that_phase's_crystal_and_the_gases_meV_per_cation": {"r²SCAN+rVV10": -86.3, "r²SCAN": -101.0, "PBEsol": -121.9, "LDA": -268.8, "one-shot HSE06": -38.0, "HSE06": -41.4}, "coverage": "8.17 × (H2O taken up) per nm²", "energy_of_the_change_from_the_bare_film_eV": {"for": "each (H2O taken up)", "r²SCAN+rVV10": -1.367, "r²SCAN": -1.216, "PBEsol": -1.194, "LDA": -1.597, "one-shot HSE06": -1.034, "HSE06": -1.037, "methods_agree_on_the_sign": "yes"}}, "r²SCAN+rVV10_stress": {"about": "The film's stress beyond its crystal's, as the mean of its two faces. It's positive where a face would shrink, and x is along the cell's first axis.", "surface_stress_N_per_m": {"xx": 1.23, "yy": -0.62, "xy": -0.39}}, "levels_eV": {"the_top's_vacuum_over_the_bottom's": {"r²SCAN+rVV10": -0.11, "r²SCAN": -0.11, "PBEsol": -0.11, "LDA": -0.11, "HSE06": -0.11}, "about_the_edges": "Against the vacuum beside each face. The film's own edges are its last filled and first empty levels, wherever in the film they lie. The crystal's edges are those of the bulk, placed by the mean potential at the middle layers' cations, so they leave out surface states and confinement.", "the_film's_own_edges": {"r²SCAN+rVV10": {"top": {"ionisation_energy": 6.33, "electron_affinity": 1.72}, "bottom": {"ionisation_energy": 6.44, "electron_affinity": 1.83}, "gap": 4.6}, "one-shot HSE06": {"top": {"ionisation_energy": 7.07, "electron_affinity": 1.26}, "bottom": {"ionisation_energy": 7.18, "electron_affinity": 1.37}, "gap": 5.81}, "HSE06": {"top": {"ionisation_energy": 7.05, "electron_affinity": 1.34}, "bottom": {"ionisation_energy": 7.16, "electron_affinity": 1.45}, "gap": 5.71}}, "the_crystal's_edges": {"r²SCAN+rVV10": {"top": {"ionisation_energy": 6.28, "electron_affinity": 2.01}, "bottom": {"ionisation_energy": 6.39, "electron_affinity": 2.12}, "gap": 4.27}, "one-shot HSE06": {"top": {"ionisation_energy": 7.01, "electron_affinity": 1.56}, "bottom": {"ionisation_energy": 7.12, "electron_affinity": 1.67}, "gap": 5.45}, "HSE06": {"top": {"ionisation_energy": 6.99, "electron_affinity": 1.64}, "bottom": {"ionisation_energy": 7.1, "electron_affinity": 1.75}, "gap": 5.35}}, "change_in_the_crystal's_ionisation_energy_from_the_bare_film_as_the_faces'_mean": {"r²SCAN+rVV10": -0.96, "one-shot HSE06": -0.96, "HSE06": -0.94, "methods_agree_on_the_sign": "yes"}}, "r²SCAN+rVV10_structure": {"about": "Coordinations are Hoppe's effective ones, with their weighted bond lengths. An anion's charge is Bader's, with its hydrogens'. A face's anions are those down to 1.2 Å under its outer layer of cations.", "space_group_within_0.05_A": "P1", "its_cut_leaves_two_like_faces": true, "the_crystal": {"coordination": 6.7, "bond_A": 2.134, "bader_charge_e": 2.66, "anions": ["4 O on 3 cations at 2.09 Å, -1.31 e", "4 O on 4 cations at 2.20 Å, -1.36 e"]}, "layers_of_cations_from_the_top": {"coordination": [6.7, 6.6, 6.6], "bond_A": [2.135, 2.129, 2.135], "bader_charge_e": [2.67, 2.67, 2.67]}, "spacings_between_them_A": [2.835, 2.831], "their_changes_from_the_crystal's_percent": [0.4, 0.2], "each_face's_anions_and_any_foreign_ones_inside": {"top": ["4 O on 3 cations at 2.10 Å, -1.31 e", "2 O on 4 cations at 2.18 Å, -1.35 e", "2 OH on 1 cation at 2.13 Å, -0.70 e", "2 OH on 2 cations at 2.15 Å, -0.69 e", "2 OH2 on 1 cation at 2.37 Å, +0.01 e"], "bottom": ["4 O on 3 cations at 2.10 Å, -1.31 e", "2 O on 4 cations at 2.19 Å, -1.35 e", "2 OH on 1 cation at 2.11 Å, -0.69 e", "2 OH on 2 cations at 2.15 Å, -0.69 e", "2 OH2 on 1 cation at 2.42 Å, +0.01 e"]}, "cell_A": [[7.295, 0.0, 0.0], [-3.13, 6.715, 0.0], [0.0, 0.0, 24.8]], "fractional_positions": {"H": "0.7175 0.4308 0.7172; 0.5074 0.7480 0.7145; 0.5840 0.2044 0.7133; 0.9880 0.0524 0.7078; 0.7645 0.0331 0.7052; 0.2531 0.9194 0.6977; 0.1599 0.5913 0.6904; 0.2246 0.1701 0.6644; 0.0598 0.2999 0.3357; 0.1062 0.8568 0.3153; 0.0352 0.5479 0.3035; 0.5229 0.4425 0.2952; 0.2993 0.4199 0.2925; 0.7790 0.7374 0.2898; 0.5489 0.0022 0.2845; 0.6595 0.2314 0.2828", "O": "0.5806 0.3336 0.7101; 0.9073 0.1298 0.7026; 0.4946 0.8531 0.6942; 0.1430 0.9458 0.6831; 0.0473 0.5454 0.6657; 0.7139 0.6641 0.6482; 0.2574 0.2977 0.6440; 0.6671 0.1628 0.6267; 0.9036 0.9939 0.5939; 0.2986 0.8339 0.5881; 0.8586 0.4886 0.5776; 0.4786 0.5757 0.5697; 0.4328 0.2237 0.5464; 0.0681 0.3192 0.5383; 0.6172 0.9512 0.5267; 0.0264 0.8220 0.5222; 0.2553 0.6473 0.4786; 0.6641 0.5138 0.4732; 0.2110 0.1438 0.4632; 0.8528 0.2401 0.4542; 0.8059 0.8886 0.4311; 0.4222 0.9765 0.4242; 0.9816 0.6288 0.4120; 0.3770 0.4735 0.4068; 0.6148 0.3053 0.3735; 0.0247 0.1675 0.3546; 0.5645 0.7988 0.3537; 0.2314 0.9130 0.3357; 0.1431 0.5204 0.3190; 0.8040 0.6380 0.3096; 0.3818 0.3436 0.2966; 0.6809 0.1126 0.2886", "Hf": "0.9729 0.2921 0.6180; 0.5554 0.3808 0.6163; 0.3453 0.9577 0.5085; 0.9061 0.0299 0.5027; 0.7031 0.6198 0.3902; 0.2714 0.6907 0.3884", "Zr": "0.0096 0.7765 0.6134; 0.5779 0.8464 0.6113; 0.3751 0.4357 0.4981; 0.9350 0.5069 0.4924; 0.7272 0.0845 0.3838; 0.3073 0.1724 0.3827"}}, "run_times": ["a crystal's r²SCAN+rVV10 relaxation in VASP, with steps from PET-MAD, 5 runs (12 to 24 atoms): 246 to 776 s each on 16 vCPUs (AMD EPYC, Intel Xeon).", "a search of the faces with the learned potential PET-MAD, 5 runs (36 to 60 atoms): 190 to 1,047 s each on 16 vCPUs (AMD EPYC, Intel Xeon).", "a film's r²SCAN+rVV10 relaxation in VASP, with steps from PET-MAD, 5 runs (36 to 60 atoms): 499 to 938 s each on 16 vCPUs (AMD EPYC, Intel Xeon).", "relaxations with the learned potential PET-MAD, 3 runs (36 to 60 atoms): 38 to 58 s each on 8 vCPUs (AMD EPYC, Intel Xeon).", "a film's single points in VASP, in r²SCAN+rVV10, r²SCAN, PBEsol and the LDA, with Bader's charges by critic2, 2 runs (36 to 60 atoms): 522 to 849 s each on 16 vCPUs (AMD EPYC, Intel Xeon).", "a film's one-shot HSE06 single point in VASP, after one in r²SCAN+rVV10, 2 runs (36 to 60 atoms): 344 to 845 s each on 16 vCPUs (AMD EPYC, Intel Xeon).", "a film's HSE06 single point in VASP, after one in r²SCAN+rVV10, 2 runs (36 to 60 atoms): 2,806 to 4,054 s each on 32 vCPUs (AMD EPYC).", "a crystal's single points in VASP, in r²SCAN+rVV10, r²SCAN, PBEsol and the LDA, with Bader's charges by critic2 (12 atoms): 268 s on 8 vCPUs (AMD EPYC).", "a crystal's one-shot HSE06 single point in VASP, after one in r²SCAN+rVV10, 2 runs (12 atoms): 210 to 264 s each on 8 vCPUs (AMD EPYC).", "a crystal's HSE06 single point in VASP, after one in r²SCAN+rVV10, 2 runs (12 atoms): 929 to 1,086 s each on 32 vCPUs (AMD EPYC).", "a crystal's single points in VASP, in r²SCAN+rVV10, r²SCAN, PBEsol and the LDA, with Bader's charges by critic2 (12 atoms): 322 s on 16 vCPUs (AMD EPYC).", "a molecule's r²SCAN+rVV10 relaxation in VASP, and its single points in the other functionals (3 atoms): 457 s on 16 vCPUs (AMD EPYC)."]}